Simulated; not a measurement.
{"formula": "V5S8", "space_group": "P-1", "property": "band gap", "method": {"name": "HSE06, without phonons or spin–orbit coupling", "program": "dft", "known_error": "In our tests on 44 magnetic insulators of 3d metals, HSE06 missed the measured gap, mostly an edge of absorption, by 0.7 eV on average, and was usually too wide."}, "notes": ["Whether the gap is direct is left open, since the calculated cell is nearly 4 copies of a smaller one, whose bands it folds together.", "HSE06 can open a false gap in a magnetic chalcogenide, pnictide or intermetallic compound of V, Cr, Fe, Co or Ni that is really a metal, or make a real gap far too wide: in one of our tests three times the measured one.", "The remaining notes are on the crystal's structure and ground state.", "Without a U, r²SCAN can turn an insulating sulfide or selenide with moments into a metal, as r²SCAN did GaV₄S₈ in our tests, though most such metals had no gap in HSE06 either.", "r²SCAN can give a metal moments that are too large, or that the real one lacks, and can choose the wrong order.", "r²SCAN's large moments on V made several metals' volumes over 5% too large in our tests."], "structure": {"cell": {"a": 8.809, "b": 8.87, "c": 10.122, "alpha": 68.02, "beta": 67.74, "gamma": 82.59}, "sites": [["V", "1a", 0, 0, 0], ["V", "1c", 0, 0.5, 0], ["V", "1d", 0.5, 0, 0], ["V", "2i", -0.0156, 0.4867, 0.6972], ["V", "2i", 0.2421, 0.7427, 0.5019], ["V", "2i", 0.2566, 0.2385, 0.1546], ["V", "2i", 0.2592, 0.2487, 0.8406], ["V", "2i", 0.2676, 0.2341, 0.5021], ["V", "2i", 0.4987, 0.014, 0.3293], ["S", "2i", 0.0423, 0.2085, 0.082], ["S", "2i", 0.0522, 0.2064, 0.7513], ["S", "2i", 0.0524, 0.2217, 0.4067], ["S", "2i", 0.1953, 0.5271, 0.4321], ["S", "2i", 0.2134, 0.5362, 0.0777], ["S", "2i", 0.2081, 0.5386, 0.7514], ["S", "2i", 0.2923, 0.954, 0.5816], ["S", "2i", 0.2928, 0.9584, 0.9168], ["S", "2i", 0.291, 0.9557, 0.2506], ["S", "2i", 0.4544, 0.2889, 0.2507], ["S", "2i", 0.4631, 0.2835, 0.5878], ["S", "2i", 0.4627, 0.2876, 0.9202]], "relaxed_in": "r²SCAN", "starting_structure": "a guess, made by putting other elements into another crystal's structure, and relaxing or resizing it with learned potentials"}, "values": {"band_gap_eV": 0.29, "gap_type": null, "least_direct_gap_eV": null}, "ground_state": {"method": "r²SCAN", "program": "dft", "energy_above_hull_meV_per_atom": 26, "band_gap_eV": 0.0, "magnetic_order": "ferrimagnetic"}, "notes_on_the_results": {"notes": ["The remaining notes are on the crystal's structure and ground state.", "The crystal lies 26 meV per atom above another structure of this formula, in space group C2/m."]}, "run_times": {"this_property": ["HSE06 single point with band energies, 5 runs (39 atoms, 18 k-points, spin-polarised): from 2.0 min to 3.2 min (both of those: bands at 15 k-points) on 32 vCPUs (AMD EPYC), summing to 14 min.", "PBEsol+U single point, 8 runs (39 atoms, 8 k-points, spin-polarised): 37 to 81 s each on 4 vCPUs (AMD EPYC), summing to 7.4 min.", "PBEsol+U search for the lowest filling of the orbitals (39 atoms, 8 k-points, spin-polarised, light settings): 5.8 min on 16 vCPUs (AMD EPYC).", "Together these used 9.7 vCPU-hours."]}}